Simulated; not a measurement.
{"fragment": "cyclo[C(CH3)CH(Si)CHCHCH]", "formula": "SiC6H7", "face": "ScSi(010)", "about": "Part of a network of reactions for the thermal atomic layer deposition of ScSi on itself. The slab was cut from the crystal at rev-vdW-DF2's lattice (a = 3.975, b = 9.870, c = 3.658 Å), and is 7.6 Å thick, with its lowest 50% of atoms held and Sc and Si outermost. In rev-vdW-DF2 it had the lowest surface energy of 26 endings of 9 low-index faces that aren't polar, each in its smallest cell, at chemical potentials midway between those of the film's equilibria with its two neighbouring solids. In rev-vdW-DF2's tests of this slab with Cl, CO and an adatom, a finer k-mesh than the energies' moved an energy of adsorption by up to 0.01 eV (0.6%), a wider cell (where the site was the same) by 0.007 eV (0.3%), and more held layers by 0.02 eV (1.1%), where the percentages are of those energies' mean size. Its low work function can bring the program's warning of density in the vacuum, but 7.5 Å more vacuum moved the energies of HN(CH₃)₂, CH₃ and Br by at most 0.001 eV (0.1% of their binding).", "method": "Plane-wave PAW DFT. rev-vdW-DF2 made the structures and vibrations, from starts that learned potentials proposed, and r²SCAN+rVV10, optB88-vdW and RPBE are single points on those structures. optB88-vdW is close kin to rev-vdW-DF2, so their agreement shows little, and RPBE has no dispersion, so it binds large fragments too weakly. A star marks what is adsorbed. Each fragment is alone in its cell on a clean face, where a film that grows is crowded and rough. Energies are electronic, with no zero-point energy unless they say so. The slab is Sc32Si32, with its lowest 32 atoms held, in a cell of 1.16 nm² by 25 Å, with a dipole correction. Its k-mesh is 2×2 shifted for structures and 3×3 for energies, which are extrapolated from a Gaussian smearing of 0.2 eV. Each energy had a search for lower electronic states. rev-vdW-DF2's also tested for a magnet, and the other methods have spin only where it found one. Free molecules and solids were relaxed in rev-vdW-DF2 too, in cells and meshes of their own, and each method has one cutoff for them and the slab. Atoms count as bonded within 1.22 times the sum of their covalent radii plus 0.1 Å, and hollows of different stacking aren't told apart. Wavenumbers are with the slab held still, so by the reduced mass the stretch of a bond to one of its atoms is too low, by up to about half where that atom is much the lighter.", "search": "The learned potential PET-MAD relaxed 112 starts, which were made by docking it at random sites. It then tried 96 changes to the lowest. Another learned potential relaxed 144 more starts. DFT relaxed 5 of the proposed structures.", "known_errors": ["Against 9 binding energies of H, O and small molecules on Ru, Rh and Ir, derived from measurements, the mean absolute error was 0.33 eV (29% of the mean size) in rev-vdW-DF2, 0.49 (43%) in r²SCAN+rVV10, 0.33 (29%) in optB88-vdW and 0.29 (25%) in RPBE. In rev-vdW-DF2, all of them were too strong. RPBE's error is mostly that of NH₃ and two alkanes, which it binds too weakly or not at all. In rev-vdW-DF2, 7 differences between them of over 0.2 eV (0.61 on average) were 25% off, and 100% had the right sign. So rev-vdW-DF2 missed our pass mark (0.2 eV and 25%, with differences under 50% off and 85% right in sign). Trends between faces are barely tested. No measured case had a halogen, a precursor or a large ligand, or was on Mo or a compound.", "A random 75 early fragments were searched again, about three times as hard and from another seed. In rev-vdW-DF2 that found a state over 0.1 eV lower (3% of a mean formation energy) in 6 of them, by at most 0.8 eV. The larger ones among them had had about 50 to 65 starts on PET-MAD, where later ones have 112."], "first_starts_that_became_something_else_on_PET-MAD": {"(MeCp)* + Si*": 23, "[CH3][C]12[CH][CH][CH]3[CH]1[Si]32*": 10, "[CH3][C]1[CH][CH][CH]2[Si][CH]12*": 10, "[CH3][C]1[CH][CH]2[CH]3[CH]1[Si]23*": 4, "others": 10}, "formation_energy_eV": {"reaction": "6 CH4(g) + SiH4(g) → cyclo[C(CH3)CH(Si)CHCHCH]* + 10.5 H2(g)", "rev-vdW-DF2": 5.15, "r²SCAN+rVV10": 6.0, "optB88-vdW": 5.11, "RPBE": 7.07, "range": "1.96 eV, 34% of their mean size (0.89 eV without RPBE)", "signs": "agree"}, "in_rev-vdW-DF2": {"bonded": "C to 1 Sc; Si to 2 Sc and 1 Si", "bonds_to_the_slab_Å": {"C10–Sc(s)": [2.79], "Si14–Si(s)": [2.34], "Si14–Sc(s)": [2.72, 2.72]}, "own_bonds_Å": {"C1–C5": 1.5, "C5–C6": 1.38, "C6–C8": 1.46, "C8–C10": 1.38, "C5–C12": 1.48, "C10–C12": 1.48, "C12–Si14": 2.02}, "bader_charge_e": -0.96, "bader_charges_e": {"C1": 0.01, "C5": -0.09, "C6": -0.13, "C8": -0.12, "C10": -0.15, "C12": -0.49, "Si14": -0.12}, "work_function_eV": {"clean": 2.93, "with_it": 2.98}, "d_band_centre_of_the_bonded_atoms_when_clean_eV": 1.38, "largest_move_of_a_slab_atom_Å": 0.19, "wavenumbers_cm-1": "47 62 76 115 139 153 185 207 248 277 324 413 568 604 635 702 762 805 833 855 910 949 981 998 1014 1070 1147 1203 1275 1339 1357 1414 1422 1452 1521 2905 2955 2967 2990 3081 3087 3106", "poses_and_their_eV_above_it_on_the_structures_mesh": [["C to 1 Sc; Si to 2 Sc and 1 Si", 0.0], ["C to 1 Sc (×2); Si to 2 Sc and 1 Si", 0.0]], "structure_Å": "C1 0.00 0.00 3.37; H2 -0.87 0.40 2.82; H3 -0.20 0.13 4.44; H4 0.07 -1.08 3.17; C5 1.25 0.72 2.98; C6 2.47 0.16 2.65; H7 2.67 -0.91 2.55; C8 3.47 1.21 2.57; H9 4.54 1.05 2.41; C10 2.86 2.42 2.83; H11 3.35 3.39 2.93; C12 1.42 2.19 3.04; H13 0.99 2.67 3.94; Si14 0.34 3.13 1.62; Sc(s) 3.51 2.65 0.12; Si(s) 0.89 2.63 -0.60; Sc(s) 0.64 5.34 0.06; Sc(s) -1.84 2.64 0.06"}, "doubts": ["Some of these results are doubtful; see the notes after them."], "notes_on_the_results": {"doubts": ["In DFT 3 of its 5 starts didn't stay whole, and the lowest of those became (MeCp)* + Si*, so this minimum may be a high and short-lived one, whose energy is no guide to how strongly the face binds it."]}, "run_times": ["a search for a fragment's poses with the learned potential PET-MAD (78 atoms): 678 s on 16 vCPUs (AMD EPYC).", "relaxations with a learned potential, and not DFT (78 atoms): 29 s on one shared H100.", "rev-vdW-DF2 relaxation of a slab, 6 runs (64 to 78 atoms): 66 to 559 s each on 16 vCPUs (AMD EPYC, Intel Xeon).", "rev-vdW-DF2 single point on a slab, with a search for lower electronic states, 3 runs (64 to 78 atoms): 26 to 502 s each on 16 vCPUs (AMD EPYC, Intel Xeon).", "r²SCAN+rVV10 single point on a slab, with a search for lower electronic states, 2 runs (64 to 78 atoms): 99 to 118 s each on 16 vCPUs (AMD EPYC).", "optB88-vdW single point on a slab, with a search for lower electronic states, 2 runs (64 to 78 atoms): 34 to 44 s each on 16 vCPUs (AMD EPYC).", "RPBE single point on a slab, with a search for lower electronic states, 2 runs (64 to 78 atoms): 34 to 48 s each on 16 vCPUs (AMD EPYC, Intel Xeon).", "rev-vdW-DF2 force constants of an adsorbate by finite differences in the DFT code, 3 runs (78 atoms): 360 to 583 s each on 16 vCPUs (AMD EPYC, Intel Xeon)."]}